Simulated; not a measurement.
{"series": "A surface atom hands back one end group and leaves with two (the surface: Ge(111), with one H on each top Ge atom; the site: 1; the atom's end groups: HF₂; the atom's bonds to the solid: 1; the added atom: Si)", "what_changes": "the group that moves", "about": "These values are gathered from the members' own records, and the series may have further members that aren't given here. A pair of members is compared in the methods that have both. The methods disagree on it if two put it in opposite orders, each by more than any stated margin, and it's otherwise too close to tell if one is within that margin. Signs are counted likewise. A percentage is null where the mean size is within the margin. Agreement between methods doesn't show that they're right.", "quantities": [{"quantity": "the largest rise on the whole way from the reactants to the products, any desorption included, in eV", "methods_and_checks": ["Plane-wave PAW DFT on slabs in VASP 6.6.1, with no zero-point terms. A learned potential proposed the structures, r²SCAN+rVV10 converged them, and any other method is a single point on those. Against seven measured activation energies of eliminations from silanes, halodisilanes and germanes in the gas, r²SCAN+rVV10 with zero-point terms was off by 0.18 eV on average (8%), and missed our mark on the changes between like reactions (0.28 eV off, or about 100% of their mean size). On those molecules ωB97M-V (7%) and CCSD(T) (5%) met our marks. Taking SiF₂, SiCl₂, GeCl₂ or GeBr₂ out of a whole dimer on a perfect (100) terrace needed about twice the energy that their measured desorption temperatures imply (2.1 eV or 93% more, for an assumed prefactor of 10¹⁴ per second), which missed our mark, so a real face probably loses them by another route. These checks, and any counts of repeated searches, are from calculations in our DFT code, another code. The quickest 26 of 28 steps that were searched afresh in both codes had the same sort of outcome, though in one a search found only a part of the path. Their r²SCAN+rVV10 barriers and other energies differed by a mean 0.018 eV (under 2%), and by at most 0.05 eV but for two reaction energies (0.13 and 0.28 eV), whose searches probably found different products. The other 2 weren't compared. RPBE has no dispersion term, so can put a state that dispersion binds, as it does a large adsorbed molecule, far too high. The methods' agreement is therefore also counted without it. A value “on a cluster” is a hybrid's on the slab, corrected to the named method on a cluster that is cut from it, and so isn't independent of that hybrid's."], "members": [{"member": "F", "note": "Its own record lists a doubt.", "r²SCAN+rVV10": 3.69, "CCSD(T) on a cluster": 3.61, "HSE06-D3(BJ)": 3.69, "rev-vdW-DF2": 3.31, "RPBE": 2.92, "ωB97M-V on a cluster": 3.44}, {"member": "H", "r²SCAN+rVV10": 2.42, "CCSD(T) on a cluster": 2.65, "HSE06-D3(BJ)": 2.47, "rev-vdW-DF2": 2.21, "RPBE": 2.27, "ωB97M-V on a cluster": 2.55}], "agreement": {"margin": 0.03, "all methods but CCSD(T) on a cluster and RPBE and ωB97M-V on a cluster": {"on_each_member's_sign": {"agree": 2, "disagree": 0}, "on_each_pair's_order": {"agree": 1, "disagree": 0}}, "all methods": {"on_each_member's_sign": {"agree": 2, "disagree": 0}, "on_each_pair's_order": {"agree": 1, "disagree": 0}}, "HSE06-D3(BJ) against r²SCAN+rVV10": {"on_each_member's_sign": {"agree": 2, "disagree": 0}, "on_each_pair's_order": {"agree": 1, "disagree": 0}, "mean_difference": 0.025, "mean_absolute_difference_as_percent_of_the_mean_size": 0.8, "mean_absolute_difference_in_changes_between_members_as_percent_of_their_mean_size": 3.9}, "rev-vdW-DF2 against r²SCAN+rVV10": {"on_each_member's_sign": {"agree": 2, "disagree": 0}, "on_each_pair's_order": {"agree": 1, "disagree": 0}, "mean_difference": -0.295, "mean_absolute_difference_as_percent_of_the_mean_size": 9.7, "mean_absolute_difference_in_changes_between_members_as_percent_of_their_mean_size": 13.4}, "CCSD(T) on a cluster against r²SCAN+rVV10": {"on_each_member's_sign": {"agree": 2, "disagree": 0}, "on_each_pair's_order": {"agree": 1, "disagree": 0}, "mean_difference": 0.075, "mean_absolute_difference_as_percent_of_the_mean_size": 5.1, "mean_absolute_difference_in_changes_between_members_as_percent_of_their_mean_size": 24.4}, "RPBE against r²SCAN+rVV10": {"on_each_member's_sign": {"agree": 2, "disagree": 0}, "on_each_pair's_order": {"agree": 1, "disagree": 0}, "mean_difference": -0.46, "mean_absolute_difference_as_percent_of_the_mean_size": 15.1, "mean_absolute_difference_in_changes_between_members_as_percent_of_their_mean_size": 48.8}, "ωB97M-V on a cluster against r²SCAN+rVV10": {"on_each_member's_sign": {"agree": 2, "disagree": 0}, "on_each_pair's_order": {"agree": 1, "disagree": 0}, "mean_difference": -0.06, "mean_absolute_difference_as_percent_of_the_mean_size": 6.2, "mean_absolute_difference_in_changes_between_members_as_percent_of_their_mean_size": 29.9}}}, {"quantity": "the reaction energy, in eV", "methods_and_checks": ["Plane-wave PAW DFT on slabs in VASP 6.6.1, with no zero-point terms. A learned potential proposed the structures, r²SCAN+rVV10 converged them, and any other method is a single point on those. Against seven measured activation energies of eliminations from silanes, halodisilanes and germanes in the gas, r²SCAN+rVV10 with zero-point terms was off by 0.18 eV on average (8%), and missed our mark on the changes between like reactions (0.28 eV off, or about 100% of their mean size). On those molecules ωB97M-V (7%) and CCSD(T) (5%) met our marks. Taking SiF₂, SiCl₂, GeCl₂ or GeBr₂ out of a whole dimer on a perfect (100) terrace needed about twice the energy that their measured desorption temperatures imply (2.1 eV or 93% more, for an assumed prefactor of 10¹⁴ per second), which missed our mark, so a real face probably loses them by another route. These checks, and any counts of repeated searches, are from calculations in our DFT code, another code. The quickest 26 of 28 steps that were searched afresh in both codes had the same sort of outcome, though in one a search found only a part of the path. Their r²SCAN+rVV10 barriers and other energies differed by a mean 0.018 eV (under 2%), and by at most 0.05 eV but for two reaction energies (0.13 and 0.28 eV), whose searches probably found different products. The other 2 weren't compared. RPBE has no dispersion term, so can put a state that dispersion binds, as it does a large adsorbed molecule, far too high. The methods' agreement is therefore also counted without it. A value “on a cluster” is a hybrid's on the slab, corrected to the named method on a cluster that is cut from it, and so isn't independent of that hybrid's."], "members": [{"member": "F", "note": "Its own record lists a doubt.", "r²SCAN+rVV10": 3.69, "CCSD(T) on a cluster": 3.61, "HSE06-D3(BJ)": 3.69, "rev-vdW-DF2": 3.31, "RPBE": 2.92, "ωB97M-V on a cluster": 3.44}, {"member": "H", "r²SCAN+rVV10": 1.98, "CCSD(T) on a cluster": 1.84, "HSE06-D3(BJ)": 1.99, "rev-vdW-DF2": 1.66, "RPBE": 1.3, "ωB97M-V on a cluster": 1.69}], "agreement": {"margin": 0.03, "all methods but CCSD(T) on a cluster and RPBE and ωB97M-V on a cluster": {"on_each_member's_sign": {"agree": 2, "disagree": 0}, "on_each_pair's_order": {"agree": 1, "disagree": 0}}, "all methods": {"on_each_member's_sign": {"agree": 2, "disagree": 0}, "on_each_pair's_order": {"agree": 1, "disagree": 0}}, "HSE06-D3(BJ) against r²SCAN+rVV10": {"on_each_member's_sign": {"agree": 2, "disagree": 0}, "on_each_pair's_order": {"agree": 1, "disagree": 0}, "mean_difference": 0.005, "mean_absolute_difference_as_percent_of_the_mean_size": 0.2, "mean_absolute_difference_in_changes_between_members_as_percent_of_their_mean_size": 0.6}, "rev-vdW-DF2 against r²SCAN+rVV10": {"on_each_member's_sign": {"agree": 2, "disagree": 0}, "on_each_pair's_order": {"agree": 1, "disagree": 0}, "mean_difference": -0.35, "mean_absolute_difference_as_percent_of_the_mean_size": 12.3, "mean_absolute_difference_in_changes_between_members_as_percent_of_their_mean_size": 3.5}, "CCSD(T) on a cluster against r²SCAN+rVV10": {"on_each_member's_sign": {"agree": 2, "disagree": 0}, "on_each_pair's_order": {"agree": 1, "disagree": 0}, "mean_difference": -0.11, "mean_absolute_difference_as_percent_of_the_mean_size": 3.9, "mean_absolute_difference_in_changes_between_members_as_percent_of_their_mean_size": 3.5}, "RPBE against r²SCAN+rVV10": {"on_each_member's_sign": {"agree": 2, "disagree": 0}, "on_each_pair's_order": {"agree": 1, "disagree": 0}, "mean_difference": -0.725, "mean_absolute_difference_as_percent_of_the_mean_size": 25.6, "mean_absolute_difference_in_changes_between_members_as_percent_of_their_mean_size": 5.3}, "ωB97M-V on a cluster against r²SCAN+rVV10": {"on_each_member's_sign": {"agree": 2, "disagree": 0}, "on_each_pair's_order": {"agree": 1, "disagree": 0}, "mean_difference": -0.27, "mean_absolute_difference_as_percent_of_the_mean_size": 9.5, "mean_absolute_difference_in_changes_between_members_as_percent_of_their_mean_size": 2.3}}}]}